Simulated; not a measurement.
{"formula": "Sc6CuSb2", "space_group": "P-62m", "property": "relaxed structure and formation energy", "method": {"name": "r²SCAN", "program": "dft", "known_error": "On compounds other than oxides and halides in our tests, it missed measured formation enthalpies by 0.06 eV per atom and volumes by 1.6% on average. Its competing phases and elements may have used any of our builds. Put on one zero, their energies agreed within 0.13 meV per atom in nine of ten, but about one magnetic run in fifty ended in another state."}, "notes": ["A learned potential took the relaxation's first steps, and DFT finished it. No distortion of lower symmetry was looked for, except any that an order of spins or orbitals brings, so the crystal may be unstable against one.", "The values with spin–orbit coupling rest on a further run, with no atom moved and the spins started along c. All the others leave it out.", "The hull is built from a list of measured and predicted phases of these elements, in the same method. Most of those were relaxed by a learned potential and then loosely by DFT, which in a few left the potential's cell as it was.", "In our tests the cohesive energies of 22 transition metals missed by 0.4 eV per atom on average, and a compound carries its elements' errors in proportion.", "The states at the Fermi level are averaged over about 0.1 eV.", "A label such as Sc1 counts that element's sites, in the structure's order.", "The formation energy is relative to hcp Sc (ferromagnetic in r²SCAN, unlike the real metal; the moments lower that metal by about 40 meV per Sc atom), fcc Cu and rhombohedral Sb.", "Our list of phases has no other structure of this formula, so none was compared.", "r²SCAN can give a metal moments that are too large, or that the real one lacks, and can choose the wrong order."], "structure": {"cell": {"a": 7.668, "c": 3.951}, "sites": [["Sc", "3f", 0.4022, 0, 0], ["Sc", "3g", 0.7616, 0, 0.5], ["Cu", "1a", 0, 0, 0], ["Sb", "2d", "1/3", "2/3", 0.5]], "relaxed_in": "r²SCAN", "before_relaxation": {"source": "a calculated one from the Alexandria database", "space_group": "P-62m", "cell": {"a": 7.766, "c": 3.857}, "sites": [["Sc", "3f", 0.3955, 0, 0], ["Sc", "3g", 0.7551, 0, 0.5], ["Cu", "1a", 0, 0, 0], ["Sb", "2d", "1/3", "2/3", 0.5]]}}, "values": {"formation_energy_eV_per_atom": -0.646, "energy_above_hull_meV_per_atom": 22, "cohesive_energy_eV_per_atom": 4.33, "band_gap_eV": 0.0, "states_at_fermi_level_per_eV_per_atom": 0.67, "unenhanced_sommerfeld_coefficient_mJ_per_K2_per_mol_of_atoms": 1.58, "density_g_per_cm3": 4.76, "volume_Å3_per_atom": 22.36, "magnetic_order": "ferromagnetic", "kind_of_order_is_decided_in_this_method": true, "net_moment_μB_per_formula_unit": 5.34, "formation_energy_with_spin_orbit_eV_per_atom": -0.645, "band_gap_with_spin_orbit_eV": 0.0, "states_at_fermi_level_with_spin_orbit_per_eV_per_atom": 0.67, "dimensions_of_bonding": 3, "is_polar": false, "nearest_neighbours_Å": {"Sc–Cu": 2.69, "Sc–Sb": 2.99}, "neighbours": {"Sc1": "4 Sb at 3.06 Å, 1 Cu at 3.08 Å and 6 Sc (4 at 3.33 and 2 at 3.39 Å)", "Sc2": "2 Cu at 2.69 Å (94° apart), 2 Sb at 2.99 Å and 8 Sc (2 at 3.17, 4 at 3.33 and 2 at 3.39 Å)", "Cu": "9 Sc (6 at 2.69 and 3 at 3.08 Å) [tricapped trigonal prism]", "Sb": "9 Sc (3 at 2.99 and 6 at 3.06 Å)"}, "shortest_distances_of_other_pairs_Å": {"Cu–Cu": 3.95, "Sb–Sb": 3.95}, "lowest_mixture_of_other_formulas": [{"formula": "Sc2Sb", "space_group": "P4/nmm", "share_of_atoms": 0.667, "formation_energy_eV_per_atom": -0.899, "structure_is_from": "the Materials Project"}, {"formula": "Sc2Cu", "space_group": "Pnma", "share_of_atoms": 0.333, "formation_energy_eV_per_atom": -0.205, "structure_is_by_analogy": true}], "energy_above_that_mixture_meV_per_atom": 22}, "run_times": {"relaxation_and_ground_state": ["The learned potential PET-MAD, first guess at the structure, which DFT may not use (9 atoms): 12 s on 4 vCPUs (Intel Xeon).", "r²SCAN single point, 7 runs (9 atoms): from 13 s (250 k-points, light settings) to 82 s (624 k-points, spin-polarised) on 4 vCPUs (AMD EPYC), summing to 4.6 min.", "r²SCAN single point, 5 runs (spin-polarised): from 21 s (9 atoms, 637 k-points) to 86 s (18 atoms, 312 k-points) on 16 vCPUs (AMD EPYC), summing to 3.8 min.", "r²SCAN relaxation, 2 runs (spin-polarised): 28 s (9 atoms, 250 k-points, 6 steps) and 56 s (18 atoms, 120 k-points, 5 steps) on 16 vCPUs (AMD EPYC).", "r²SCAN single point (9 atoms, 250 k-points, spin-polarised, light settings): 9.0 min on 4 vCPUs (AMD EPYC).", "r²SCAN single point, 2 runs (18 atoms, spin-polarised, light settings): 3.9 min (180 k-points) and 7.0 min (5×5×5 k-mesh) on 16 vCPUs (AMD EPYC).", "r²SCAN single point with band energies (9 atoms, 624 k-points, bands at 128 k-points, spin-polarised): 34 s on 16 vCPUs (AMD EPYC).", "r²SCAN single point with density of states (9 atoms, 128 k-points, 1,024-point k-mesh for the density of states, spin-polarised): 19 s on 16 vCPUs (AMD EPYC).", "r²SCAN+SOC single point with density of states (9 atoms, 128 k-points, 1,024-point k-mesh for the density of states): 45 s on 16 vCPUs (AMD EPYC).", "Together these used 5.7 vCPU-hours."]}}